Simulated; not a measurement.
{"formula": "V5CrAl2", "space_group": "I4/mmm", "property": "magnetocrystalline anisotropy and orbital moments", "method": {"name": "r²SCAN with spin–orbit coupling, in the projected form, by second variation, summed by tetrahedra, without the spins' canting", "program": "dft", "known_error": "On 20 ferromagnetic metals in our tests, given their measured structures and orders, it had the measured easy direction for 16 and the anisotropy constant within a factor of two for 10, but another order can reverse its sign. r²SCAN has no unique form for spins that can tilt. On 60 random magnets with small cells, in the DFT code but with smearing, older PAW data and coarser k-meshes, the spin–orbit part in its multicollinear form, which we trust less, differed from the projected form's by a median of 21%, and had the other sign for 6."}, "notes": ["The anisotropy is for 0 K, and includes the dipolar energy. We haven't tested the orbital moments against measurements.", "The remaining notes are on the crystal's structure and ground state.", "r²SCAN puts the magnetic metals Cr, Fe and Co too low in energy beside many of their compounds, so one that has been made can seem unstable, most of all where that element is among its competing phases.", "r²SCAN can give a metal moments that are too large, or that the real one lacks, and can choose the wrong order."], "values": {"anisotropy_constant_MJ_per_m3": -0.3, "anisotropy_energy_meV_per_magnetic_atom": -0.05, "easy_plane_at_right_angles_to": "c", "direction_is_clear_of_the_k_point_error": true, "orbital_moments_μB": {"spins along c": {"V2": -0.012}, "spins along a": {"V2": -0.015}}}, "structure": {"cell": {"a": 4.302, "c": 11.774}, "sites": [["V", "2a", 0, 0, 0], ["V", "8g", 0, 0.5, 0.1133], ["Cr", "2b", 0, 0, 0.5], ["Al", "4e", 0, 0, 0.2501]], "relaxed_in": "r²SCAN", "starting_structure": "a calculated one from the Alexandria database"}, "ground_state": {"method": "r²SCAN", "program": "dft", "energy_above_hull_meV_per_atom": 99, "magnetic_order": "antiferromagnetic"}, "notes_on_the_results": {"notes": ["In the calculated order, spins are opposed in all of the V2–V2 pairs at 2.67 Å and in none at 3.04 Å. An element's sites are numbered as they come in the structure. The real crystal's pattern can be another.", "Spin–orbit coupling is added to the collinear state by second variation. In r²SCAN the spin moments within atomic spheres are V2 ±0.94 μB.", "The spins lie in the plane at right angles to c. Along c they cost 0.050 meV per magnetic atom more, so K = −0.296 MJ/m³, to within about 0.038 from the k-points and how they are summed.", "In meV per magnetic atom, the energy along a less that along c is made of −0.0264 from spin–orbit coupling in second variation with smearing, −0.0062 from removing the smearing and −0.0177 from the dipolar fields between the atoms (without a sample's shape). Half the change in each element's spin–orbit energy is V −0.0205, Cr −0.0069, Al +0.0007. That splits what two elements cause together equally between them, and would add up to the first part if second order were exact.", "Orbital moments are means over a site's atoms, projected on orthogonalised (Löwdin) atomic orbitals, in second variation, and positive where parallel to the atom's spin.", "The dipolar part is summed over the spin density of the run without spin–orbit coupling. It leaves out each atom's field on itself, taking an atom to be all the points that lie nearest to it. With touching spheres as the atoms, it would be −0.0176 meV per magnetic atom, in place of −0.0177.", "In its projected form, r²SCAN sees the spin density only along the direction that is being tested, so a tilt of the spins away from that direction has no exchange field. Symmetry lets the spins cant when they lie along some of these directions. The projected form leaves out the energy of that canting, which can exceed the whole anisotropy, and reverse its sign.", "The finest k-mesh has 11,664 points. The directions' energies are summed on it by tetrahedra, which have no smearing but converge more slowly with the k-mesh. The density, the spin and orbital moments and the elements' shares have a Gaussian smearing of 0.1 eV. The PAW data and the cutoff, of 528 eV, are the defaults of the DFT code."]}, "run_times": {"this_property": ["r²SCAN single point (8 atoms, 432 k-points, spin-polarised): 22 s on 4 vCPUs (Intel Xeon).", "NumPy and SciPy, dipolar sum over the spin density: 4 s on 4 vCPUs (Intel Xeon).", "r²SCAN single point with force-theorem magnetic anisotropy, continued from the converged state, 2 runs (8 atoms, 432 k-points, spin-polarised): 2.9 min (3,456-point k-mesh for the non-self-consistent bands) and 7.3 min (11,664-point k-mesh for the non-self-consistent bands) on 4 vCPUs (Intel Xeon).", "Together these used 42 vCPU-minutes."]}}